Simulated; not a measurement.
{"formula": "Y8PtSe3S4", "space_group": "R-3m", "property": "relaxed structure and formation energy", "method": {"name": "r²SCAN", "program": "dft", "known_error": "On compounds other than oxides and halides in our tests, it missed measured formation enthalpies by 0.06 eV per atom and volumes by 1.6% on average. Its competing phases and elements may have used any of our builds. Put on one zero, their energies agreed within 0.13 meV per atom in nine of ten, but about one magnetic run in fifty ended in another state."}, "notes": ["A learned potential took the relaxation's first steps, and DFT finished it. No distortion of lower symmetry was looked for, except any that an order of spins or orbitals brings, so the crystal may be unstable against one.", "The values with spin–orbit coupling rest on a further run, with no atom moved. All the others leave it out.", "The hull is built from a list of measured and predicted phases of these elements, in the same method. Most of those were relaxed by a learned potential and then loosely by DFT, which in a few left the potential's cell as it was.", "In our tests the cohesive energies of 22 transition metals missed by 0.4 eV per atom on average, and a compound carries its elements' errors in proportion.", "The states at the Fermi level are averaged over about 0.1 eV.", "A label such as Y1 counts that element's sites, in the structure's order.", "The formation energy is relative to hcp Y (ferromagnetic in r²SCAN, unlike the real metal; the moments lower that metal by about 40 meV per Y atom), fcc Pt, trigonal Se and orthorhombic S₈.", "Our list of phases has no other structure of this formula, so none was compared."], "values": {"formation_energy_eV_per_atom": -2.063, "energy_above_hull_meV_per_atom": 15, "cohesive_energy_eV_per_atom": 5.69, "band_gap_eV": 0.0, "states_at_fermi_level_per_eV_per_atom": 0.37, "unenhanced_sommerfeld_coefficient_mJ_per_K2_per_mol_of_atoms": 0.88, "density_g_per_cm3": 5.79, "volume_Å3_per_atom": 22.77, "magnetic_order": "none", "formation_energy_with_spin_orbit_eV_per_atom": -2.063, "band_gap_with_spin_orbit_eV": 0.0, "states_at_fermi_level_with_spin_orbit_per_eV_per_atom": 0.31, "dimensions_of_bonding": 3, "is_polar": false, "nearest_neighbours_Å": {"Y–S": 2.76, "Y–Pt": 2.79, "Y–Se": 2.89}, "neighbours": {"Y1": "3 S at 2.76 Å and 3 Se at 2.91 Å [YS₃Se₃ octahedron, angles 87 to 93°]", "Y2": "3 S (2 at 2.78 and 1 at 2.89 Å), 1 Pt at 2.79 Å and 2 Se at 2.89 Å", "Pt": "6 Y at 2.79 Å [octahedron]", "Se": "6 Y (4 at 2.89 and 2 at 2.91 Å)", "S1": "6 Y at 2.89 Å", "S2": "6 Y (2 at 2.76 and 4 at 2.78 Å)"}, "shortest_distances_of_other_pairs_Å": {"Y–Y": 3.82}, "lowest_mixture_of_other_formulas": [{"formula": "YS", "space_group": "Fm-3m", "share_of_atoms": 0.5, "formation_energy_eV_per_atom": -2.264, "structure_is_from": "the Materials Project"}, {"formula": "Y6PtSe5", "space_group": "C2/m", "share_of_atoms": 0.45, "formation_energy_eV_per_atom": -1.953, "structure_is_from": "Alexandria"}, {"formula": "YPt", "space_group": "Pnma", "share_of_atoms": 0.05, "formation_energy_eV_per_atom": -1.351, "structure_is_from": "the Materials Project"}], "energy_above_that_mixture_meV_per_atom": 15}, "structure": {"cell": {"a": 8.021, "c": 19.618}, "sites": [["Y", "6c", 0, 0, 0.2433], ["Y", "18h", 0.1605, 0.8395, 0.0851], ["Pt", "3a", 0, 0, 0], ["Se", "9e", 0.5, 0, 0], ["S", "3b", 0, 0, 0.5], ["S", "9d", 0.5, 0, 0.5]], "relaxed_in": "r²SCAN", "before_relaxation": {"source": "a calculated one from the Alexandria database", "space_group": "R-3m", "cell": {"a": 8.028, "c": 19.692}, "sites": [["Y", "6c", 0, 0, 0.2432], ["Y", "18h", 0.162, 0.838, 0.0862], ["Pt", "3a", 0, 0, 0], ["Se", "9e", 0.5, 0, 0], ["S", "3b", 0, 0, 0.5], ["S", "9d", 0.5, 0, 0.5]]}}, "notes_on_the_results": {"notes": ["Through its 3 Se and 3 S, Y1 shares edges with 12 Y, and corners with 6 Y (Y–S/Se–Y 180°). Through its 2 Se and 3 S, Y2 shares edges with 8 Y, and corners with 9 Y (Y–S/Se–Y 88 to 180°). That count leaves out Pt.", "No lower state came from starting with parallel spins."]}, "run_times": {"relaxation_and_ground_state": ["The learned potential PET-MAD, first guess at the structure, which DFT may not use (16 atoms): 9 s on 4 vCPUs (AMD EPYC).", "r²SCAN single point, 2 runs (16 atoms): 13 s (108 k-points, light settings) and 18 s (3×3×3 k-mesh, spin-polarised) on 4 vCPUs (AMD EPYC).", "r²SCAN single point, 3 runs (16 atoms): from 9 s (108 k-points, spin-polarised, light settings) to 18 s (676 k-points) on 16 vCPUs (AMD EPYC), summing to 37 s.", "r²SCAN relaxation (16 atoms, 5×5×5 k-mesh, 4 steps): 12 s on 16 vCPUs (AMD EPYC).", "r²SCAN single point with band energies (16 atoms, 5×5×5 k-mesh, bands at 65 k-points): 14 s on 16 vCPUs (AMD EPYC).", "r²SCAN single point with density of states (16 atoms, 4×4×4 k-mesh, 8×8×8 k-mesh for the density of states): 11 s on 16 vCPUs (AMD EPYC).", "r²SCAN+SOC single point with density of states (16 atoms, 4×4×4 k-mesh, 8×8×8 k-mesh for the density of states): 40 s on 16 vCPUs (AMD EPYC).", "Together these used 33 vCPU-minutes."]}}